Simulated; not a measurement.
{"formula": "InIrO4", "space_group": "P2_1/c", "property": "lattice thermal conductivity", "of": {"temperature_K": 300}, "method": {"name": "the phonons' Boltzmann equation with three-phonon, four-phonon and isotope scattering but none by electrons or spins, and wave-like tunnelling between branches, on forces from r²SCAN", "program": "The DFT code, phono3py 4.13 and FourPhonon 1.3, with our own scripts for the force constants", "known_error": "In our test on six metals, against the lattice's part in published calculations that have the electrons' scattering, three came within 15% and three were about 2 to 4 times too high, and four carbides and nitrides that we checked for their high values were 4 to 9 times too high."}, "notes": ["The crystal is taken as perfectly ordered, and any mixing of its elements on one kind of site, as in a solid solution, would usually lower the conductivity, and greatly if their masses differ widely.", "The conductivity is a mean over directions, for the perfect lattice as it is at 0 K, whether or not that survives to this temperature.", "The force constants were fitted to the forces in 58 randomly displaced supercells, without the long-range forces of Born charges, which need a gap.", "The forces are those of the antiferromagnetic state that was calculated, at 0 K. Heat that the spins carry is left out, and so is their scattering of phonons. That scattering would lower the lattice's part, above all where the spins are disordered.", "In r²SCAN the crystal has no gap, or one of under 0.1 eV. Heat that electrons carry, which is most of a good metal's, is left out, and so is their scattering of phonons. In our test, InAs, InSb and black phosphorus, whose calculated gaps are under 0.1 eV, came within 13% of their measured conductivities. Cu, TiC and θ-TaN came within 15% of the lattice's part in published calculations that have that scattering, but W was 4 times as high. Al was about 2 to 3.5 times as high as published even without it. TiN, HfN, TaC and NbC, which were checked for their high values, were 4 to 9 times as high as published lattice parts.", "The strongest bonds set the cubic forces' share, which says little of a loosely held atom.", "The carriers' medians are weighted by the heat that each mode carries, and that of the free path needn't be the product of the other two. These medians follow whichever modes still carry the heat, so more scattering can raise them.", "Branches are counted from the lowest at each wavevector.", "The phonons' mesh has 729 wavevectors, and a listed mode's share of the heat is that of all its equivalent wavevectors together. The modes nearest Γ also stand for the longer waves that the mesh misses, so their shares, and those of the lowest frequencies, depend on the mesh.", "Tunnelling between branches is in the conductivity, and is left out of the shares of the heat and of the medians.", "The grains' walls are taken to scatter every phonon. The values by axis within one grain have the bulk crystal's tunnelling.", "The heat capacity and the diffusivity too are the vibrations' alone.", "The supercells' electrons are smeared by 0.2 eV, which weakens any anomaly that comes from the Fermi surface.", "Wavevectors q are in the reciprocal axes of the conventional cell.", "The values leave out spin–orbit coupling.", "The remaining notes are on the crystal's structure and ground state.", "Without a U, r²SCAN can turn an insulating oxide or halide with moments into a metal.", "The magnetic orders were compared without spin–orbit coupling, which is strong on Ir, and can change which is lowest.", "r²SCAN can give a metal moments that are too large, or that the real one lacks, and can choose the wrong order."], "caution": "The crystal's structure or ground state is in some doubt; see the notes after the results.", "values": {"conductivity_W_per_m_K": 16, "conductivity_by_axis_W_per_m_K": {"a": 15, "b": 15, "c": 18}, "principal_conductivities_W_per_m_K": [14, 15, 20], "isotopically_pure_conductivity_W_per_m_K": 16, "conductivity_in_100_nm_grains_W_per_m_K": 9.7, "conductivity_by_axis_within_one_100_nm_grain_W_per_m_K": {"a": 8.7, "b": 8.9, "c": 10}, "frequency_below_which_heat_is_carried_in_100_nm_grains_cm-1": {"50%": 107, "90%": 236}, "percent_of_heat_by_the_lowest_three_branches_in_100_nm_grains": 52, "lattice_thermal_diffusivity_mm2_per_s": 6.2, "isochoric_heat_capacity_MJ_per_m3_K": 2.64, "heat_carriers": {"median_free_path_nm": 53, "median_speed_km_per_s": 3.0, "median_lifetime_ps": 15, "percent_of_heat_capacity_that_carries_half_the_heat": 1.6}, "frequency_below_which_heat_is_carried_cm-1": {"50%": 74, "90%": 192}, "percent_of_heat_by_frequency_cm-1": {"0 to 50": 30, "50 to 100": 34, "100 to 150": 17, "150 to 200": 9, "200 to 250": 4, "250 to 300": 2, "over 300": 3}, "percent_of_heat_by_branch": {"1": 31, "2": 19, "3": 18, "4": 3, "5": 6, "6": 4, "7 to 36": 20}, "modes_that_carry_the_most_heat": [{"branch": 3, "at": "q = (0, 0, 1/9)", "equivalent_wavevectors": 2, "frequency_cm-1": 46, "speed_km_per_s": 6.6, "lifetime_ps": 64, "percent_of_heat": 2.3}, {"branch": 1, "at": "q = (1/9, 0, 0)", "equivalent_wavevectors": 2, "frequency_cm-1": 21, "speed_km_per_s": 3.0, "lifetime_ps": 300, "percent_of_heat": 2.1}, {"branch": 1, "at": "q = (0, 0, 1/9)", "equivalent_wavevectors": 2, "frequency_cm-1": 22, "speed_km_per_s": 3.1, "lifetime_ps": 260, "percent_of_heat": 2.1}, {"branch": 1, "at": "q = (1/9, 0, −1/9)", "equivalent_wavevectors": 2, "frequency_cm-1": 26, "speed_km_per_s": 3.3, "lifetime_ps": 180, "percent_of_heat": 1.6}, {"branch": 1, "at": "q = (0, 1/9, 1/9)", "equivalent_wavevectors": 4, "frequency_cm-1": 27, "speed_km_per_s": 3.0, "lifetime_ps": 100, "percent_of_heat": 1.4}, {"branch": 3, "at": "q = (0, 1/9, 1/9)", "equivalent_wavevectors": 4, "frequency_cm-1": 68, "speed_km_per_s": 6.1, "lifetime_ps": 23, "percent_of_heat": 1.4}, {"branch": 3, "at": "q = (0, 1/9, 0)", "equivalent_wavevectors": 2, "frequency_cm-1": 43, "speed_km_per_s": 5.3, "lifetime_ps": 48, "percent_of_heat": 1.4}, {"branch": 3, "at": "q = (1/9, 0, 0)", "equivalent_wavevectors": 2, "frequency_cm-1": 43, "speed_km_per_s": 6.4, "lifetime_ps": 41, "percent_of_heat": 1.4}], "heat_capacity_weighted_anharmonic_linewidth_percent_of_frequency": 0.84, "cubic_forces_at_classical_thermal_displacements_percent_of_harmonic": 14, "four_phonon_percent_of_heat_carrying_phonons_scattering": 5, "tunnelling_percent_of_conductivity": 1}, "structure": {"cell": {"a": 5.741, "b": 4.683, "c": 5.545, "beta": 108.92}, "sites": [["In", "2a", 0, 0, 0], ["Ir", "2d", 0.5, 0, 0.5], ["O", "4e", 0.1693, 0.1601, 0.3713], ["O", "4e", 0.3709, 0.7104, 0.6739]], "relaxed_in": "r²SCAN", "starting_structure": "a calculated one from the Open Quantum Materials Database"}, "ground_state": {"method": "r²SCAN", "program": "dft", "energy_above_hull_meV_per_atom": 24, "magnetic_order": "antiferromagnetic"}, "notes_on_the_results": {"notes": ["The direction of the lowest principal value lies 22° from a.", "The conductivity would be 5% higher without four-phonon scattering, and unchanged in the relaxation-time approximation.", "Our own correction for the longest sound waves, which phono3py's mesh samples poorly, gives 11% of the conductivity.", "By the fitted force constants, the lowest optical mode at Γ is 101 cm⁻¹, with 81% of its kinetic energy on In and 16% on Ir; and the lowest mode of the waves that double the cell, at q = (1/2, 1/2, 1/2), is 62 cm⁻¹, with 59% of its kinetic energy on In and 33% on Ir.", "A separate calculation of its harmonic spectrum, by frozen waves, found no imaginary mode at its own wavevectors.", "The remaining notes are on the crystal's structure and ground state.", "By the formula's charges, its Ir has four 5d electrons, and in an octahedron spin–orbit coupling usually leaves such an ion with no moment (J = 0). So the real crystal may well have no moments on Ir, and no order of them. In our tests K₂OsBr₆ and Ba₂YIrO₆ kept their moments even with the coupling, though both are really non-magnetic (Warzanowski et al., doi:10.1103/PhysRevB.108.125120, 2023; and Hammerath et al., arXiv:1707.06027, 2017)."]}, "run_times": {"this_property": ["Drawing of randomly displaced supercells: 3 s on 4 vCPUs (AMD EPYC).", "r²SCAN single point, 62 runs (spin-polarised): from 63 s (72 atoms, 24 k-points) to 6.0 min (120 atoms, 36 k-points) on 16 vCPUs (AMD EPYC), summing to 2.7 h.", "phono3py and FourPhonon, phonon Boltzmann transport with three-phonon scattering and randomly sampled four-phonon processes, after a fit of force constants to given forces (12 atoms, 729 three-phonon q-points): 6.4 min on 16 vCPUs (Intel Xeon).", "Together these used 45 vCPU-hours."]}}